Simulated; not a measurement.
{"formula": "Sr5Fe4WO15", "space_group": "C2/m", "property": "Bader charges", "method": {"name": "r²SCAN+U (U = 2.5 eV on Fe and 3 eV on W), with Bader's analysis of the density", "program": "our DFT code", "known_error": "In our tests on over 100 crystals, our DFT code's and VASP's mean charges of an element differed by 0.01 e in the median, and by about 0.3 e at most, in perchlorates, where our DFT code's match a calculation with all the electrons."}, "notes": ["Sites are numbered by element in the order of the structure's list, and are given only where an element's atoms differ by 0.05 e or more.", "A range is over the atoms of one site, which the magnetic order or its distortion makes unlike.", "A Bader charge is not an oxidation state: in a salt it's usually smaller, and in an alloy it also counts how the atoms share the space.", "Our own script averages the atoms' charges, and gives any maximum of the density on a bond between two like atoms of a non-metal or metalloid to those atoms.", "The values leave out spin–orbit coupling.", "The remaining notes are on the crystal's structure and ground state.", "In our tests on oxides, the gap in r²SCAN with a U missed measured ones by 0.5 eV on average, and was about as often too wide as too narrow.", "r²SCAN+U can choose the wrong magnetic order, or give one to a crystal that really has none."], "caution": "The crystal's structure or ground state is in some doubt; see the notes after the results.", "values": {"mean_charges_e": {"Sr": 1.64, "Fe": 1.94, "W": 3.17, "O": -1.27}, "charges_of_unlike_sites_e": {"O1": -1.25, "O2": -1.27, "O3": -1.3, "O4": {"from": -1.31, "to": -1.21}, "O5": -1.29, "O6": {"from": -1.3, "to": -1.23}}, "mean_basin_volumes_Å3": {"Sr": 15.5, "Fe": 7.0, "W": 8.2, "O": 12.3}}, "structure": {"cell": {"a": 16.584, "b": 5.522, "c": 6.779, "beta": 105.76}, "sites": [["Sr", "2a", 0, 0, 0], ["Sr", "4i", 0.2043, 0, 0.8066], ["Sr", "4i", 0.394, 0, 0.6033], ["Fe", "4i", 0.2032, 0, 0.2979], ["Fe", "4i", 0.3985, 0, 0.0904], ["W", "2c", 0, 0, 0.5], ["O", "2b", 0, 0.5, 0], ["O", "4f", 0.25, 0.25, 0.5], ["O", "4i", 0.0987, 0, 0.4082], ["O", "4i", 0.3039, 0, 0.1987], ["O", "8j", 0.0469, 0.2447, 0.6962], ["O", "8j", 0.1496, 0.2463, 0.1025]], "relaxed_in": "r²SCAN+U (U = 2.5 eV on Fe and 3 eV on W)", "starting_structure": "a guess, made by putting other elements into another crystal's structure, and relaxing or resizing it with learned potentials"}, "ground_state": {"method": "r²SCAN+U", "program": "our DFT code", "energy_above_hull_meV_per_atom": 5, "magnetic_order": "ferrimagnetic", "kind_of_order_is_decided_in_this_method": false}, "notes_on_the_results": {"notes": ["The remaining notes are on the crystal's structure and ground state.", "The magnetic order is undecided, since the lowest states are too close to rank with confidence.", "In its magnetic order, a distortion shifts atoms by up to 0.08 Å, which is averaged out in the structure that is given."]}, "run_times": {"this_property": ["Our DFT code, r²SCAN+U single point with Bader charges (25 atoms, 147 k-points, spin-polarised): 77 s on 16 vCPUs (AMD EPYC)."]}}